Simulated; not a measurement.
{"formula": "USi2", "space_group": "I4_1/amd", "property": "relaxed structure and ground state", "method": {"name": "AM05", "program": "VASP 6.6.1", "in_general": "The crystal is relaxed with density functional theory in VASP, a plane-wave PAW code, using AM05, a GGA functional, with spin. DFT starts from a learned potential's guess (PET-MAD or PET-OMat) where that lies near the starting structure, and from the starting structure too where the guess goes far. A few collinear magnetic orders are tried wherever a moment survives, and the relaxation keeps the starting symmetry unless such an order lowers it. All this is at 0 K, for perfectly ordered crystals, without zero-point energy, spin–orbit coupling, a Hubbard U or long-range dispersion forces. VASP gives the energies, forces and stresses, and our own optimiser moves the atoms and the cell, with the stress corrected for the finite cutoff.", "caveats": ["Spin–orbit coupling, which is left out, splits the 5f bands of uranium, and DFT can miss strong correlation in them, so the real states at the Fermi level may be quite different.", "Real samples usually lack some of their Si. This is the ideal structure, with none missing."]}, "notes": ["Uranium has no stable isotope, so this crystal is radioactive."], "structure": {"origin_choice": 2, "cell": {"a": 3.838, "c": 13.943}, "sites": [["U", "4a", 0, 0.75, 0.125], ["Si", "8e", 0, 0.25, 0.2934]], "relaxed_in": "AM05", "starting_structure": "a calculated one from the Materials Project", "before_relaxation": {"space_group": "I4_1/amd", "origin_choice": 2, "cell": {"a": 3.86, "c": 14.062}, "sites": [["U", "4a", 0, 0.75, 0.125], ["Si", "8e", 0, 0.25, 0.2934]]}}, "values": {"volume_Å3_per_atom": 17.12, "density_g_per_cm3": 9.51, "formation_energy_eV_per_atom": -0.347, "band_gap_eV": 0.0, "magnetic_order": "none"}, "notes_on_the_results": {"notes": ["Relaxed USi₂: space group I4_1/amd, 6 atoms in the primitive cell, 17.12 Å³ per atom, 9.51 g/cm³", "Neighbours: U has 12 Si (8 at 2.94 and 4 at 3.03 Å). Si has 3 Si (2 at 2.27 and 1 at 2.28 Å) and 6 U (4 at 2.94 and 2 at 3.03 Å). The shortest U–U distance is 3.84 Å.", "Formation energy: −0.347 eV per atom, from α-U (space group Cmcm) and Si (space group Fd-3m).", "Magnetism: no moments. No lower state came from starting with parallel spins. The first, coarse run had moments, which died in the relaxation.", "Band gap (AM05): none, so it is a metal. The density of states at the Fermi level, averaged over about 0.1 eV, is 1.42 per eV per atom. Spin–orbit coupling, which is left out, splits the 5f bands of uranium, and DFT can miss strong correlation in them, so the real states at the Fermi level may be quite different."]}, "run_times": {"this_calculation": ["VASP, AM05 single point, 4 runs (6 atoms): from 17 s (243 k-points, light settings) to 33 s (243 k-points, spin-polarised, light settings) on 16 vCPUs, summing to 98 s.", "The learned potential PET-OMat, finite-difference Hessian to precondition DFT's relaxation, 2 runs (6 atoms): 9 to 10 s each on 4 vCPUs (AMD EPYC).", "VASP, AM05 relaxation, 2 runs (6 atoms, 243 k-points, spin-polarised, 4 steps): 95 s to 1.8 min each on 16 vCPUs (Intel Xeon).", "VASP, AM05 single point with band energies (6 atoms, 400 k-points, bands at 127 k-points): 41 s on 16 vCPUs (Intel Xeon).", "Together these used 92 vCPU-minutes."]}}